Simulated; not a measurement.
{"property": "capture of carriers at a defect's level", "host": "monoclinic ZrO₂", "formula": "ZrO2", "space_group": "P2_1/c", "defect": "Cu on a site of Zr", "symbol": "Cu_Zr", "level": "(-1/-2)", "series": ["Capture at the levels of Cu_Zr in monoclinic ZrO₂", "Capture at the (-1/-2) level of Cu_Zr in monoclinic ZrO₂, alone and with a neighbouring defect", "Capture at the (-1/-2) level of defects on a site of Zr in monoclinic ZrO₂", "Capture at the (-1/-2) level of Cu on a cation's site, in several hosts"], "method": "Every value is calculated by DFT, and not measured, in our plane-wave PAW DFT code. Each is under its method's name: the screened hybrid HSE06; DD-r²SCAN, which is r²SCAN with a share of 1/ε∞ = 0.206 of unscreened exact exchange; the middle-range hybrid HISS; or plain r²SCAN, whose gap is too narrow. The cell has 144 sites, on r²SCAN's lattice, with one mean-value k-point and smooth cutoffs centred on 510 eV (HSE06 and HISS) and 540 eV (DD-r²SCAN and r²SCAN). Each charge's start came from a search of many sites, shapes and spins in r²SCAN and HSE06. HSE06 relaxed those starts. To find two states that a downhill path joins, one charge's structure is then given the other charge and relaxed. Each method relaxed both states at those spins, and followed each along the line through the minima, with closed shells kept unpolarised. Lower electronic states were searched for at both minima's structures, and not at the other points. The points take a looser SCF tolerance than the default, which moved a test's energy by under 0.2 meV. Where the carrier leaves its orbital on the defect, the difference of the two curves is extended as a straight line. Levels have Kumagai and Oba's correction (Phys. Rev. B 89, 195205), and count from that method's own band edges. The ions beyond the cell are added, as a second vibration that a point charge displaces, to the relaxation energies, Huang–Rhys factors, light, barriers and cross-sections. Cross-sections follow Alkauskas, Yan and Van de Walle (Phys. Rev. B 90, 075202), on each method's anharmonic curves. All take HSE06's electron–phonon coupling with the bands within 26 meV of the edge, uncorrected for the cell's charge, and a point charge's Sommerfeld factor at HSE06's harmonic mean mass. That analysis is by our own code. There is no spin–orbit coupling, dispersion term, vibrational entropy or narrowing of the gap by vibrations.", "lab_check": {"result": "This kind missed most of the marks that were set before it was compared with measurements. Only its levels passed. The figures are HSE06's, mostly for Si, Ge and GaN, and no gate oxide or silicon nitride was checked.", "levels": "Passed in HSE06 and DD-r²SCAN, and missed in the other two. 55 of 57 were found, and missed by 0.13 eV on average (10% of the gap), and by up to 0.67. DD-r²SCAN's missed by 0.13, HISS's by 0.18 and r²SCAN's by 0.28. Differences within a host missed by 0.14 eV, which is 90% of their mean size, though those over 0.2 eV had the right sign in 93% of pairs. The only three in oxides (Ga₂O₃ and ZnO) were all about 0.4 eV too shallow (34 to 71% of their depth). HSE06's gaps of GaN and AlN are 8% too narrow, and the other hybrids' 5 to 16% too wide. Oxides' gaps may be further off.", "relaxation_energies": "Missed. 20 were too large by 0.17 eV on average (53% of the measured mean), as an offset and not a factor, and the other hybrids' were larger still. In GaN about 0.07 eV of that comes from how the measured ones are defined. Changes within a host were good to 28%, and those over 0.1 eV had the right sign in 96% of pairs. Ten phonon energies were 37% too low, largely as they leave out the ions beyond the cell.", "light": "Missed. All 16 energies were too low, by 0.45 eV on average (17%; DD-r²SCAN's missed by 12% and HISS's by 11%) and by up to 1.3 in ZnO, though changes over 0.2 eV within a host all had the right sign. Ten widths in GaN were within 11% on average, but their order was unreliable.", "cross_sections": "Missed badly. 30 of 44 got a value. The 16 that release under three times their relaxation energy were off by a median factor of 10, and by up to 10⁵. The other 14 were off by a median factor of about 6,000, and by up to 10¹⁰ or more, nearly all too low, as were all 7 at attractive centres.", "barriers": "Missed. The cross-sections' own had a value for only 11, which missed by 0.02 eV on average, or as much as their size. Of the 16 classical barriers on the curves, 8 were under 0.1 eV, and the rest were 0.12 to 2.3 eV. So a high barrier or a small cross-section here doesn't show that the real capture is slow."}, "known_error": "A random sample, of 69 levels of 25 defects, was repeated in HSE06 in a cell about twice as large, at one k-point. In gaps over 2 eV the levels moved by 0.3% of the gap on average, the relaxation energies by 1.5% of their mean and the barriers by 5% of theirs. In narrower gaps those were 1.3%, 7% and 27%, the last mostly in a few cases. Cross-sections typically moved under twofold, but at worst by over 10⁵ (in Ge). By the later, fuller set of those repeats, about one in nine distances between the minima, and one in seven Huang–Rhys factors, moved by 10% or more. Searching 26 crossings in all coordinates changed their barriers by about 20% of their mean, and lowered 5 by over 0.1 eV. In a small cell, VASP's HSE06 repeated 172 sums of the two relaxation energies to 0.3% of their mean in the wider gaps, and to 0.5% in the narrower. In one more it ended in another electronic state, and was 55% higher. A barrier that rests on an extended curve is rough. Searching 47 defects again, with three times the random moves, found a state that was over 0.1 eV lower at 5 of their 154 stable charges (3%), all in oxides.", "definitions": "Q is the mass-weighted distance along the straight line from the higher charge's minimum (x = 0) to the lower's (x = 1). A charge's relaxation energy is its energy at the other's structure above its own minimum. Its phonon energy is from the cell's curvature along Q about that minimum, and its Huang–Rhys factor counts the phonons in its relaxation. A barrier on the curves is the least classical energy at which the two states meet, with the carrier at its band's edge. Tunnelling or a crossing off the line can make a real activation energy far lower, and a repulsive centre's field adds to it. Marcus's is (released − λ)²/4λ, for the mean relaxation energy λ, where the two are within twofold. A capture is inverted if it releases more than the final charge's relaxation energy. Light's energies are vertical ones, between the level and that band's edge. They're given where they lie in the gap and both charges keep the carrier on the defect, and don't show that it glows. A width is at half height, for a Gaussian. It takes one vibration along the line for all those in the cell, and so is narrower than they would give wherever soft and stiff ones both take part. A cross-section is for direct capture by many phonons alone, into one final structure, and is the coefficient over √(3kT/m), with the density-of-states mass. It leaves out capture through excited or hydrogen-like states, other vibrations, Auger capture and light, so a real one can be far larger. The carrier is taken to be in its band, though many oxides trap holes by themselves. A host's atom between the sites, with an empty site beside it, has sometimes just swung aside by about 1 Å, with its bonds whole. A small v is a vacancy.", "notes_with_values_in_HSE06_unless_they_name_another_method": ["In this host HSE06 traps a hole with no defect, about 0.18 eV from its band's edge. So a defect binds one only by as much as its level is deeper than that.", "Some of these results are doubtful; see the notes after them."], "band_gap_eV": {"HSE06": 5.29, "DD-r²SCAN": 6.01, "HISS": 6.14, "r²SCAN": 4.15}, "level_above_valence_band_eV": {"HSE06": 1.41, "DD-r²SCAN": 1.67, "HISS": 1.67, "r²SCAN": 1.23}, "distance_between_the_minima_u½Å": {"HSE06": 2.05, "DD-r²SCAN": 2.09, "HISS": 2.18, "r²SCAN": 1.77}, "longest_move_of_an_atom_Å": {"HSE06": 0.16, "DD-r²SCAN": 0.16, "HISS": 0.17, "r²SCAN": 0.14}, "part_of_each_relaxation_energy_from_ions_beyond_the_cell_eV": 0.27, "states": [{"charge": -1, "net_spin_μB": 0, "structure_in_HSE06": "One Cu lies 0.81 Å from a 7-fold site of Zr, with 4 O at 1.81 to 1.89 Å.", "relaxation_energy_eV": {"HSE06": 1.08, "DD-r²SCAN": 1.13, "HISS": 1.26, "r²SCAN": 0.87}, "phonon_energy_meV": {"HSE06": 43, "DD-r²SCAN": 44, "HISS": 45, "r²SCAN": 43}, "Huang_Rhys_factor": {"HSE06": 22.0, "DD-r²SCAN": 23.0, "HISS": 25.0, "r²SCAN": 17.0}}, {"charge": -2, "net_spin_μB": 1, "structure_in_HSE06": "One Cu lies 0.67 Å from a 7-fold site of Zr, with 4 O at 1.91 to 2.10 Å.", "relaxation_energy_eV": {"HSE06": 1.16, "DD-r²SCAN": 1.2, "HISS": 1.32, "r²SCAN": 0.96}, "phonon_energy_meV": {"HSE06": 40, "DD-r²SCAN": 41, "HISS": 41, "r²SCAN": 42}, "Huang_Rhys_factor": {"HSE06": 25.0, "DD-r²SCAN": 26.0, "HISS": 29.0, "r²SCAN": 20.0}}], "electron_capture": {"reaction": "Cu_Zr(-1) + e⁻ → Cu_Zr(-2)", "centre": "repulsive", "energy_released_eV": {"HSE06": 3.88, "DD-r²SCAN": 4.34, "HISS": 4.47, "r²SCAN": 2.92}, "Marcus's_barrier_eV": {"HSE06": 1.7, "DD-r²SCAN": 2.18, "HISS": 1.96, "r²SCAN": 1.1}, "emitted_light_eV": {"HSE06": 2.73, "DD-r²SCAN": 3.15, "HISS": 3.15, "r²SCAN": 1.97}, "its_width_at_0_K_eV": {"HSE06": 0.59, "DD-r²SCAN": 0.6, "HISS": 0.63, "r²SCAN": 0.55}, "absorbed_light_that_frees_the_carrier_eV": {"HSE06": 4.97, "DD-r²SCAN": 5.47, "HISS": 5.73, "r²SCAN": 3.8}, "doubts_on_the_cross_section": "In HSE06 the capture releases over three times its relaxation energy, where one vibration gives far too little, and other routes usually take over.", "direct_multiphonon_cross_section_at_300_K_cm²": {"HSE06": "under 1e-24", "DD-r²SCAN": "under 1e-24", "HISS": "under 1e-24", "r²SCAN": "under 1e-24"}, "in_HSE06": {"coupling_eV_per_u½Å": 0.0062, "coupling_taken_at": "Cu_Zr(-2)", "Sommerfeld_factor_at_300_K": 0.012}}, "hole_capture": {"reaction": "Cu_Zr(-2) + h⁺ → Cu_Zr(-1)", "centre": "attractive", "energy_released_eV": {"HSE06": 1.41, "DD-r²SCAN": 1.67, "HISS": 1.67, "r²SCAN": 1.23}, "barrier_on_the_curves_eV": {"HSE06": 0.03, "DD-r²SCAN": 0.07, "HISS": 0.04, "r²SCAN": 0.04}, "Marcus's_barrier_eV": {"HSE06": 0.02, "DD-r²SCAN": 0.05, "HISS": 0.03, "r²SCAN": 0.03}, "emitted_light_eV": {"HSE06": 0.32, "DD-r²SCAN": 0.54, "HISS": 0.41, "r²SCAN": 0.35}, "absorbed_light_that_frees_the_carrier_eV": {"HSE06": 2.56, "DD-r²SCAN": 2.86, "HISS": 2.99, "r²SCAN": 2.19}, "doubts_on_the_cross_section": "An attractive centre often captures much faster through its hydrogen-like states.", "direct_multiphonon_cross_section_at_300_K_cm²": {"HSE06": 1.2e-15, "DD-r²SCAN": 4.2e-16, "HISS": 1e-15, "r²SCAN": 7.3e-16}, "its_range_among_the_hybrids_in_decades": 0.5, "in_HSE06": {"coupling_eV_per_u½Å": 0.0022, "coupling_taken_at": "Cu_Zr(-1)", "Sommerfeld_factor_at_300_K": 26.0, "coefficient_at_300_K_cm³_per_s": 7.7e-09, "cross_section_cm²": {"150 K": 2.1e-15, "450 K": 8.7e-16}, "its_activation_energy_near_300_K_eV": -0.02}}, "agreement_between_methods": {"the_level_lies": {"in the gap's lower half": "HSE06, DD-r²SCAN, HISS and r²SCAN"}, "the_lower_barrier_on_the_curves_is": {"the hole's": "HSE06, DD-r²SCAN, HISS and r²SCAN"}, "the_electron's_capture_is": {"inverted": "HSE06, DD-r²SCAN, HISS and r²SCAN"}, "the_hole's_capture_is": {"inverted": "HSE06, DD-r²SCAN, HISS and r²SCAN"}, "range_of_λ_among_the_hybrids_as_percent_of_its_mean": 14}, "atoms_in_HSE06": {"orbital_that_takes_the_carrier": "By Löwdin's projections at x = 0.5 and one k-point, which can make like atoms differ, it has 41% on Cu1 (mostly d), 13% on O2 (mostly p), 12% on O1 (mostly p), 12% on O4 (mostly p) and 10% on O3 (mostly p), and 1% on the half of the atoms that is furthest from the defect.", "bonds_and_near_distances_that_change_most_Å_from_-1_to_-2": ["O4–Cu1 1.887 → 2.100", "Zr2–O4 2.408 → 2.260", "O3–Cu1 1.856 → 1.959", "O1–Cu1 1.807 → 1.909", "O2–Zr1 2.204 → 2.111", "O2–Cu1 1.846 → 1.937"], "columns": "atom | place at x = 0, in Å from the defect's middle | move to x = 1, in Å | moments at x = 0 and 1, in μB | Bader charges likewise", "nearest_atoms": ["Cu1 | 0.00 0.00 0.00 | -0.04 0.02 0.14 | 0.00 0.74 | 1.39 1.28", "O1 | 0.88 -1.58 0.01 | 0.01 -0.06 -0.02 | 0.00 0.05 | -1.18 -1.28", "O2 | 1.36 0.90 0.86 | 0.06 0.10 0.11 | 0.00 0.06 | -1.19 -1.29", "O3 | -0.95 1.45 -0.65 | -0.06 0.04 -0.06 | 0.00 0.04 | -1.26 -1.35", "O4 | -1.32 -1.01 -0.90 | -0.12 -0.09 -0.04 | 0.00 0.06 | -1.24 -1.35", "Zr1 | 2.01 0.31 2.88 | 0.02 0.03 0.00 | 0.00 0.00 | 2.72 2.72", "Zr2 | -2.54 -2.64 0.39 | 0.02 0.03 -0.03 | 0.00 0.00 | 2.72 2.73"]}, "curves_in_HSE06": {"columns": "x | Q in u½Å | the cell's energy in eV above its own minimum, of Cu_Zr(-1) | of Cu_Zr(-2). Brackets mark a point that the curve leaves out, as one charge's electrons are changing their state there or before it, and a dash one that wasn't obtained.", "points": ["-1.48 | -3.03 | 2.631 | 6.300", "-1.12 | -2.30 | 1.426 | 4.453", "-0.77 | -1.57 | 0.623 | 2.967", "-0.40 | -0.81 | 0.157 | 1.791", "0.00 | 0.00 | 0.000 | 0.887", "0.25 | 0.51 | 0.057 | 0.489", "0.75 | 1.54 | 0.475 | 0.052", "1.00 | 2.05 | 0.815 | 0.000", "1.41 | 2.89 | 1.520 | 0.133", "1.87 | 3.84 | 2.485 | 0.590", "2.35 | 4.83 | (3.538) | 1.391", "2.87 | 5.88 | – | 2.590"]}, "host_crystal": {"primitive_cell_Å": ["5.1534 0.0000 -0.0098", "0.0000 5.2249 0.0000", "-0.8617 0.0000 5.2606"], "supercell_matrix": [[-1, -2, -1], [1, -2, 1], [-2, 1, 1]], "nearest_image_Å": 12.5, "means_over_directions_in_r²SCAN": {"optical_permittivity": 4.86, "static_permittivity": 20.1, "mean_longitudinal_optical_phonon_meV": 87}, "masses_of_one_band_and_valley_in_HSE06": {"electron": {"density_of_states": 3.1, "harmonic_mean": 1.4}, "hole": {"density_of_states": 3.3, "harmonic_mean": 2.6}}}, "notes_on_the_results": {"notes_with_values_in_HSE06_unless_they_name_another_method": ["In the search for starts Cu_Zr(-1) had another spin within 0.1 eV, so its spin is undecided."]}, "run_times": ["HSE06 relaxation and search for lower electronic states in our DFT code, 3 runs (144 atoms): 25 to 28 s each on one H100.", "HSE06 in our DFT code: both charges' relaxations, the points of both curves, and the searches for lower electronic states (144 atoms): 249 s on one H100.", "HSE06 relaxation of the perfect supercell, and band edges in the primitive cell, in our DFT code (144 atoms): 16 s on one H200.", "HSE06 electron–phonon couplings with the band edges in our DFT code (144 atoms): 136 s on one H100.", "DD-r²SCAN in our DFT code: both charges' relaxations, the points of both curves, and the searches for lower electronic states (144 atoms): 271 s on one H100.", "DD-r²SCAN relaxation of the perfect supercell, and band edges in the primitive cell, in our DFT code (144 atoms): 24 s on one H200.", "HISS in our DFT code: both charges' relaxations, the points of both curves, and the searches for lower electronic states (144 atoms): 290 s on one H100.", "HISS relaxation of the perfect supercell, and band edges in the primitive cell, in our DFT code (144 atoms): 33 s on one H200.", "r²SCAN in our DFT code: both charges' relaxations, the points of both curves, and the searches for lower electronic states (144 atoms): 981 s on 32 vCPUs (AMD EPYC 9755).", "r²SCAN relaxation of the perfect supercell, and band edges in the primitive cell, in our DFT code (144 atoms): 12 s on 32 vCPUs (AMD EPYC)."]}